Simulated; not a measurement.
{"formula": "Ti2AuGa2", "space_group": "P4/mbm", "property": "Bader charges", "method": {"name": "r²SCAN, with Bader's analysis of the density", "program": "our DFT code", "known_error": "In our tests on over 100 crystals, our DFT code's and VASP's mean charges of an element differed by 0.01 e in the median, and by about 0.3 e at most, in perchlorates, where our DFT code's match a calculation with all the electrons."}, "notes": ["A Bader charge is not an oxidation state: in a salt it's usually smaller, and in an alloy it also counts how the atoms share the space.", "Our own script averages the atoms' charges, and gives any maximum of the density on a bond between two like atoms of a non-metal or metalloid to those atoms.", "Electrons between the atoms, as in an electride, count as an atom's unless the density has a maximum there.", "The values leave out spin–orbit coupling."], "values": {"mean_charges_e": {"Ti": 1.31, "Au": -1.39, "Ga": -0.62}, "mean_basin_volumes_Å3": {"Ti": 11.6, "Au": 24.4, "Ga": 16.9}}, "structure": {"cell": {"a": 6.452, "c": 3.912}, "sites": [["Ti", "4g", 0.1627, 0.6627, 0], ["Au", "2b", 0, 0, 0.5], ["Ga", "4h", 0.3653, 0.8653, 0.5]], "relaxed_in": "r²SCAN", "starting_structure": "a calculated one from the Alexandria database"}, "ground_state": {"method": "r²SCAN", "program": "our DFT code", "energy_above_hull_meV_per_atom": 31, "magnetic_order": "none"}, "run_times": {"this_property": ["Our DFT code, r²SCAN single point with Bader charges (10 atoms, 512 k-points): 31 s on 4 vCPUs (AMD EPYC)."]}}